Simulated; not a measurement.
{"formula": "Mg4HfAu5", "space_group": "P4/mmm", "property": "Bader charges", "method": {"name": "r²SCAN, with Bader's analysis of the density", "program": "our DFT code", "known_error": "In our tests on over 100 crystals, our DFT code's and VASP's mean charges of an element differed by 0.01 e in the median, and by about 0.3 e at most, in perchlorates, where our DFT code's match a calculation with all the electrons."}, "notes": ["A Bader charge is not an oxidation state: in a salt it's usually smaller, and in an alloy it also counts how the atoms share the space.", "Our own script averages the atoms' charges, and gives any maximum of the density on a bond between two like atoms of a non-metal or metalloid to those atoms.", "Electrons between the atoms, as in an electride, count as an atom's unless the density has a maximum there.", "The values leave out spin–orbit coupling.", "The remaining notes are on the crystal's structure and ground state.", "r²SCAN can give a metal moments that are too large, or that the real one lacks, and can choose the wrong order."], "caution": "The crystal's structure or ground state is in some doubt; see the notes after the results.", "values": {"mean_charges_e": {"Mg": 1.62, "Hf": 1.65, "Au": -1.62}, "mean_basin_volumes_Å3": {"Mg": 5.7, "Hf": 14.1, "Au": 28.3}}, "structure": {"cell": {"a": 3.237, "c": 17.048}, "sites": [["Mg", "2g", 0, 0, 0.2075], ["Mg", "2g", 0, 0, 0.4027], ["Hf", "1a", 0, 0, 0], ["Au", "1d", 0.5, 0.5, 0.5], ["Au", "2h", 0.5, 0.5, 0.1065], ["Au", "2h", 0.5, 0.5, 0.3053]], "relaxed_in": "r²SCAN", "starting_structure": "a calculated one from the Alexandria database"}, "ground_state": {"method": "r²SCAN", "program": "our DFT code", "energy_above_hull_meV_per_atom": 19, "magnetic_order": "ferromagnetic", "kind_of_order_is_decided_in_this_method": false}, "notes_on_the_results": {"notes": ["The remaining notes are on the crystal's structure and ground state.", "The magnetic order is undecided, since the lowest states are too close to rank with confidence."]}, "run_times": {"this_property": ["Our DFT code, r²SCAN single point with Bader charges (10 atoms, 484 k-points, spin-polarised): 84 s on 4 vCPUs (AMD EPYC)."]}}